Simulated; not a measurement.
{"material": "amorphous B₀.₉La₀.₁O₁.₅ on GaN", "family": "amorphous insulators on GaN and silicon carbide", "design": {"channel": "GaN", "host": "B", "guest": "La", "share": 0.1, "nitrogen": 0}, "what": "one cell of amorphous B₀.₉La₀.₁O₁.₅", "formula": "La5B45O75", "method": "Quenched from the melt with the learned potential PET-MAD, which also gave the vibrations, and relaxed with its cell in r²SCAN (our DFT code). The gap with vibrations is from one snapshot, so its difference from the gap at rest is noisy. A gap is at Γ. It passes over one filled level for every 20 anions, and up to as many empty ones that are spread over fewer than ten atoms. The optical permittivity is from r²SCAN in VASP.", "check_against_measurements": {"summary": "Barriers for holes were compared with 18 photoemission values from three groups, mostly of simple oxides on GaN. A change of insulator within one group's values was 0.63 eV off, against 1.03 eV for predicting no change, but among the metal oxides alone it was hardly better than predicting no change. Barriers for electrons failed the same check (1.6 eV off, no better than no change), and oxynitrides, the interface's own dipole and the other properties are unchecked.", "properties": {"barrier for holes": {"bar": "missed, with an error in a change of 0.63 eV, where 0.5 was allowed and predicting no change gives 1.03", "least_change_taken_as_resolved": "0.65 eV"}}, "failed": {"barrier for electrons": "an error in a change of 1.63 eV, against a bar of 0.50 and 1.60 for predicting no change"}}, "known_limit": "Against 12 measured cases on GaN and SiC, ten of this method's conduction edges were within about 0.8 eV, as often high as low. MgO's was about 3 eV too low, and that of an oxide of Al and Ti 1.5 eV too high. So a change in the barrier for electrons between insulators was no better than predicting none.", "caveats": ["By our own rule, a cell is partly crystallised if its cations' strongest Bragg peak is over half a perfect crystal's. Glassy ones have 0.15 to 0.4 of it, and some lie between.", "The hybrid's gaps of these glasses can miss those of real films by about 2 eV either way. Silica's is 9.9 eV against a measured 8.9 (Afanas'ev and Stesmans, 2000), and MgO's barriers on GaN are 2.3 eV for holes and 0.1 for electrons, against a measured 1.2 and 2.8 (Supardan and colleagues, 2019)."], "quench_ps": 13.8, "partly_crystallised": false, "density_g_cm3": 2.383, "optical_permittivity_zz": 2.341, "gap_ev": {"r2scan": 5.222, "hse06": 6.603, "dielectric_dependent_pbe0": 9.125, "dielectric_dependent_pbe0_with_vibrations": 8.559}, "cations": {"B": {"anions_around": 3.022, "median_bond_angstrom": 1.37}, "La": {"anions_around": 7.0, "median_bond_angstrom": 2.569}}, "largest_force_left_ev_angstrom": 0.235, "structure_from_learned_potential": {"lattice_angstrom": [[12.113, 0.0, 0.0], [0.0, 12.113, 0.0], [0.0, 0.0, 12.113]], "sites_fractional": [["O", 0.2977, 0.643, 0.6006], ["O", 0.0698, 0.7869, 0.4126], ["O", 0.9218, 0.0708, 0.1222], ["O", 0.4224, 0.127, 0.0549], ["B", 0.2875, 0.9542, 0.6161], ["B", 0.6966, 0.7682, 0.2061], ["B", 0.4059, 0.1311, 0.6619], ["B", 0.6942, 0.084, 0.7951], ["O", 0.8126, 0.5863, 0.8827], ["O", 0.7373, 0.7864, 0.9804], ["B", 0.5606, 0.3425, 0.0735], ["B", 0.1818, 0.2986, 0.4485], ["La", 0.1507, 0.7544, 0.5971], ["O", 0.8075, 0.4863, 0.6593], ["O", 0.0887, 0.3615, 0.9963], ["O", 0.6571, 0.9423, 0.43], ["O", 0.7146, 0.9761, 0.7854], ["B", 0.6807, 0.1867, 0.9805], ["B", 0.7317, 0.9504, 0.5192], ["B", 0.5789, 0.6633, 0.7087], ["O", 0.043, 0.6487, 0.206], ["B", 0.3415, 0.0644, 0.1074], ["B", 0.7931, 0.4251, 0.7546], ["B", 0.0735, 0.9178, 0.8747], ["O", 0.1235, 0.9804, 0.9534], ["B", 0.2728, 0.1756, 0.4288], ["B", 0.097, 0.2826, 0.9183], ["B", 0.332, 0.6638, 0.9518], ["O", 0.8058, 0.6766, 0.6205], ["O", 0.0188, 0.3218, 0.2284], ["O", 0.064, 0.5627, 0.525], ["O", 0.415, 0.5908, 0.9215], ["O", 0.3742, 0.958, 0.1342], ["B", 0.7909, 0.1275, 0.6259], ["O", 0.5272, 0.3482, 0.6851], ["La", 0.8025, 0.8168, 0.7955], ["O", 0.8886, 0.1849, 0.6233], ["O", 0.0784, 0.218, 0.6401], ["B", 0.5885, 0.4548, 0.2426], ["La", 0.6463, 0.6145, 0.9754], ["O", 0.4859, 0.1773, 0.5955], ["O", 0.3368, 0.0899, 0.4167], ["O", 0.6943, 0.3828, 0.7851], ["B", 0.7646, 0.868, 0.052], ["B", 0.5896, 0.6539, 0.2264], ["B", 0.7484, 0.58, 0.641], ["B", 0.3255, 0.9707, 0.4097], ["O", 0.88, 0.2446, 0.3575], ["B", 0.4035, 0.2325, 0.0203], ["O", 0.8057, 0.9628, 0.0082], ["O", 0.8267, 0.7279, 0.4302], ["O", 0.3707, 0.195, 0.7482], ["O", 0.6323, 0.286, 0.01], ["O", 0.1316, 0.5334, 0.0742], ["O", 0.371, 0.0282, 0.6397], ["O", 0.4719, 0.6838, 0.6816], ["O", 0.451, 0.32, 0.0762], ["O", 0.3793, 0.786, 0.2227], ["B", 0.6162, 0.3454, 0.4181], ["O", 0.6356, 0.5827, 0.6466], ["B", 0.3433, 0.8938, 0.2211], ["B", 0.3185, 0.1816, 0.8455], ["B", 0.0001, 0.945, 0.6888], ["O", 0.5794, 0.556, 0.288], ["O", 0.7187, 0.1542, 0.7068], ["O", 0.0121, 0.0329, 0.6171], ["O", 0.5964, 0.4384, 0.1285], ["B", 0.5182, 0.2849, 0.5927], ["O", 0.6113, 0.7606, 0.2801], ["O", 0.7622, 0.1512, 0.0478], ["O", 0.873, 0.4216, 0.3421], ["O", 0.002, 0.9704, 0.8029], ["O", 0.2243, 0.9023, 0.6892], ["O", 0.2415, 0.1059, 0.1257], ["B", 0.8324, 0.062, 0.0621], ["O", 0.5957, 0.3633, 0.3084], ["O", 0.3716, 0.5258, 0.7388], ["O", 0.3439, 0.2568, 0.9277], ["B", 0.0683, 0.4718, 0.0051], ["B", 0.1547, 0.0868, 0.9262], ["O", 0.2716, 0.9242, 0.5045], ["O", 0.2836, 0.932, 0.3086], ["B", 0.0588, 0.8822, 0.3686], ["O", 0.7671, 0.0507, 0.5459], ["O", 0.1154, 0.3074, 0.8105], ["O", 0.1099, 0.7268, 0.0415], ["O", 0.6308, 0.7123, 0.7944], ["La", 0.0735, 0.1316, 0.2027], ["B", 0.8164, 0.332, 0.3918], ["B", 0.0939, 0.6367, 0.11], ["O", 0.2365, 0.6795, 0.8934], ["B", 0.585, 0.3982, 0.764], ["B", 0.433, 0.5237, 0.8307], ["B", 0.3783, 0.6181, 0.6686], ["B", 0.9394, 0.3275, 0.2974], ["O", 0.5066, 0.6626, 0.1364], ["O", 0.1157, 0.3861, 0.4589], ["O", 0.6484, 0.137, 0.8849], ["B", 0.0937, 0.4586, 0.5478], ["B", 0.4133, 0.7255, 0.1351], ["O", 0.7486, 0.8584, 0.1656], ["O", 0.0913, 0.1752, 0.9575], ["B", 0.893, 0.5087, 0.8875], ["O", 0.4516, 0.9282, 0.4132], ["O", 0.5321, 0.4669, 0.8414], ["O", 0.2457, 0.0977, 0.8614], ["O", 0.7242, 0.3327, 0.4533], ["O", 0.7601, 0.8551, 0.571], ["B", 0.1474, 0.7373, 0.9374], ["B", 0.7981, 0.7518, 0.5313], ["O", 0.0896, 0.8058, 0.8666], ["O", 0.9771, 0.8416, 0.6587], ["O", 0.8827, 0.4134, 0.8242], ["B", 0.994, 0.144, 0.6278], ["O", 0.0426, 0.9748, 0.3278], ["O", 0.1668, 0.2035, 0.3816], ["B", 0.0944, 0.3139, 0.7004], ["B", 0.5528, 0.9317, 0.418], ["La", 0.9624, 0.611, 0.3636], ["O", 0.098, 0.416, 0.6532], ["O", 0.3483, 0.7273, 0.042], ["O", 0.9832, 0.5255, 0.9534], ["O", 0.7031, 0.6606, 0.1627], ["O", 0.2849, 0.2726, 0.4929], ["O", 0.5344, 0.3317, 0.491]]}, "structure_after_r2scan": {"lattice_angstrom": [[11.561, 0.357, 0.359], [0.357, 11.588, -0.133], [0.359, -0.133, 12.411]], "sites_fractional": [["O", 0.3171, 0.6846, 0.6124], ["O", 0.0462, 0.7975, 0.3707], ["O", 0.9481, 0.1246, 0.0475], ["O", 0.4549, 0.057, 0.1764], ["B", 0.2859, 0.9506, 0.6712], ["B", 0.6661, 0.8172, 0.2268], ["B", 0.4259, 0.0946, 0.734], ["B", 0.7165, 0.1312, 0.7859], ["O", 0.7853, 0.5311, 0.9332], ["O", 0.7468, 0.795, 0.9922], ["B", 0.6016, 0.3225, 0.1289], ["B", 0.1532, 0.3017, 0.4324], ["La", 0.1601, 0.7741, 0.5459], ["O", 0.8262, 0.5456, 0.6438], ["O", 0.1302, 0.3007, 0.969], ["O", 0.65, 0.0098, 0.4038], ["O", 0.7533, 0.023, 0.8073], ["B", 0.6991, 0.218, 0.9714], ["B", 0.7299, 0.9811, 0.475], ["B", 0.5969, 0.7038, 0.7143], ["O", 0.0055, 0.6241, 0.1628], ["B", 0.3427, 0.0217, 0.1905], ["B", 0.7947, 0.4611, 0.7136], ["B", 0.1133, 0.9203, 0.8143], ["O", 0.1716, 0.9678, 0.9014], ["B", 0.2425, 0.1647, 0.417], ["B", 0.1516, 0.2647, 0.8628], ["B", 0.2977, 0.6516, 0.9686], ["O", 0.8132, 0.6691, 0.5003], ["O", 0.0058, 0.3645, 0.2196], ["O", 0.0768, 0.5942, 0.4965], ["O", 0.402, 0.5926, 0.9341], ["O", 0.3381, 0.9043, 0.2114], ["B", 0.7898, 0.1419, 0.602], ["O", 0.5078, 0.3296, 0.7178], ["La", 0.8469, 0.8549, 0.8208], ["O", 0.8841, 0.2088, 0.6139], ["O", 0.0791, 0.2498, 0.6259], ["B", 0.5629, 0.4649, 0.2869], ["La", 0.6323, 0.6437, 0.9681], ["O", 0.4436, 0.1558, 0.6431], ["O", 0.2991, 0.0648, 0.4079], ["O", 0.6902, 0.4146, 0.7036], ["B", 0.7764, 0.8758, 0.064], ["B", 0.5511, 0.6519, 0.2153], ["B", 0.76, 0.6245, 0.5896], ["B", 0.3427, 0.9579, 0.4539], ["O", 0.8644, 0.242, 0.3109], ["B", 0.4953, 0.1465, 0.1211], ["O", 0.8556, 0.95, 0.0217], ["O", 0.8031, 0.7571, 0.3361], ["O", 0.4734, 0.1252, 0.8281], ["O", 0.6576, 0.3172, 0.0296], ["O", 0.1047, 0.4957, 0.0299], ["O", 0.3614, 0.0, 0.7357], ["O", 0.4781, 0.7136, 0.7254], ["O", 0.5434, 0.2352, 0.1749], ["O", 0.3039, 0.7157, 0.2597], ["B", 0.5865, 0.3292, 0.4487], ["O", 0.6476, 0.6586, 0.6174], ["B", 0.3115, 0.8307, 0.2906], ["B", 0.4296, 0.1145, 0.932], ["B", 0.0052, 0.9691, 0.6682], ["O", 0.5447, 0.5823, 0.3015], ["O", 0.6997, 0.1584, 0.6783], ["O", 0.0302, 0.056, 0.5974], ["O", 0.6005, 0.4277, 0.1839], ["B", 0.4955, 0.258, 0.6307], ["O", 0.5799, 0.8521, 0.304], ["O", 0.7446, 0.127, 0.0254], ["O", 0.834, 0.4252, 0.3458], ["O", 0.0129, 0.9925, 0.7789], ["O", 0.194, 0.8954, 0.7174], ["O", 0.2499, 0.0923, 0.1798], ["B", 0.8528, 0.0713, 0.0321], ["O", 0.5424, 0.3965, 0.3712], ["O", 0.3706, 0.5506, 0.7462], ["O", 0.4964, 0.153, 0.0107], ["B", 0.0594, 0.4028, 0.9852], ["B", 0.2304, 0.0637, 0.8973], ["O", 0.2906, 0.9457, 0.5626], ["O", 0.2917, 0.8577, 0.397], ["B", 0.0258, 0.8886, 0.3181], ["O", 0.7923, 0.0641, 0.5196], ["O", 0.1318, 0.3458, 0.7859], ["O", 0.0302, 0.6822, 0.9831], ["O", 0.6639, 0.7345, 0.7954], ["La", 0.0649, 0.1554, 0.1818], ["B", 0.7905, 0.3175, 0.3751], ["B", 0.0453, 0.6003, 0.0625], ["O", 0.2224, 0.6909, 0.8978], ["B", 0.5832, 0.4052, 0.7498], ["B", 0.4327, 0.5401, 0.8339], ["B", 0.3859, 0.652, 0.6877], ["B", 0.9151, 0.3472, 0.28], ["O", 0.4658, 0.6575, 0.1407], ["O", 0.0858, 0.4, 0.4448], ["O", 0.6967, 0.2214, 0.8616], ["B", 0.0935, 0.4849, 0.5272], ["B", 0.3473, 0.6817, 0.1592], ["O", 0.7324, 0.89, 0.1687], ["O", 0.1972, 0.1573, 0.8356], ["B", 0.8675, 0.4526, 0.893], ["O", 0.4651, 0.9495, 0.4471], ["O", 0.542, 0.4845, 0.8329], ["O", 0.3253, 0.0721, 0.9582], ["O", 0.7034, 0.2959, 0.4449], ["O", 0.7508, 0.8676, 0.5039], ["B", 0.1066, 0.7281, 0.9122], ["B", 0.7817, 0.77, 0.4422], ["O", 0.0621, 0.811, 0.8479], ["O", 0.9781, 0.863, 0.6361], ["O", 0.8727, 0.4215, 0.7843], ["B", 0.9979, 0.1708, 0.6138], ["O", 0.0101, 0.9787, 0.2668], ["O", 0.1292, 0.1994, 0.3776], ["B", 0.1056, 0.3478, 0.6804], ["B", 0.5618, 0.938, 0.383], ["La", 0.9561, 0.6068, 0.3346], ["O", 0.1118, 0.4519, 0.6303], ["O", 0.2762, 0.6749, 0.0765], ["O", 0.9488, 0.4018, 0.955], ["O", 0.6483, 0.7066, 0.1817], ["O", 0.2636, 0.2722, 0.4647], ["O", 0.5165, 0.2939, 0.5288]]}, "run_times": ["r²SCAN and HSE06 on the channel's crystal in our DFT code (4 atoms): 11 s on 16 vCPUs (Intel Xeon).", "melt, quench and vibrations of the glass with PET-MAD, 6 runs (125 atoms): 1,026 to 1,188 s each on 4 vCPUs (Intel Xeon).", "r²SCAN relaxation of the glass in our DFT code, 6 runs (125 atoms): 302 to 1,343 s each on 16 vCPUs (AMD EPYC, Intel Xeon).", "levels of the glass in our DFT code, once with HSE06 and twice with dielectric-dependent PBE0, 6 runs (125 atoms): 295 to 780 s each on 16 vCPUs (Intel Xeon).", "melt and quench of the insulator on the channel with PET-MAD, 10 runs (307 atoms): 1,076 to 1,894 s each on 16 vCPUs (AMD EPYC, Intel Xeon).", "r²SCAN relaxation of the stack in our DFT code, 10 runs (397 atoms): 549 to 1,030 s each on 16 vCPUs (Intel Xeon)."]}